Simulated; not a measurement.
{"formula": "LaCoCuGe2", "space_group": "I-4m2", "property": "Bader charges", "method": {"name": "r²SCAN, with Bader's analysis of the density", "program": "our DFT code", "known_error": "In our tests on over 100 crystals, our DFT code's and VASP's mean charges of an element differed by 0.01 e in the median, and by about 0.3 e at most, in perchlorates, where our DFT code's match a calculation with all the electrons."}, "notes": ["A Bader charge is not an oxidation state: in a salt it's usually smaller, and in an alloy it also counts how the atoms share the space.", "Our own script averages the atoms' charges, and gives any maximum of the density on a bond between two like atoms of a non-metal or metalloid to those atoms.", "Electrons between the atoms, as in an electride, count as an atom's unless the density has a maximum there.", "The remaining notes are on the crystal's structure and ground state.", "r²SCAN puts the magnetic metals Cr, Fe and Co too low in energy beside many of their compounds, so one that has been made can seem unstable, most of all where that element is among its competing phases.", "r²SCAN can give a metal moments that are too large, or that the real one lacks, and can choose the wrong order."], "caution": "The crystal's structure or ground state is in some doubt; see the notes after the results.", "values": {"mean_charges_e": {"La": 1.51, "Co": -0.07, "Cu": -0.19, "Ge": -0.62}, "mean_basin_volumes_Å3": {"La": 21.3, "Co": 14.5, "Cu": 14.4, "Ge": 19.7}}, "structure": {"cell": {"a": 4.187, "c": 10.221}, "sites": [["La", "2a", 0, 0, 0], ["Co", "2c", 0, 0.5, 0.25], ["Cu", "2d", 0, 0.5, 0.75], ["Ge", "4e", 0, 0, 0.3722]], "relaxed_in": "r²SCAN", "starting_structure": "a calculated one from the Alexandria database"}, "ground_state": {"method": "r²SCAN", "program": "our DFT code", "energy_above_hull_meV_per_atom": 20, "magnetic_order": "ferromagnetic", "kind_of_order_is_decided_in_this_method": false}, "notes_on_the_results": {"notes": ["The remaining notes are on the crystal's structure and ground state.", "The magnetic order is undecided, since the lowest states are too close to rank with confidence."]}, "run_times": {"this_property": ["Our DFT code, r²SCAN single point with Bader charges (5 atoms, 1,152 k-points, spin-polarised): 1.9 min on 4 vCPUs (AMD EPYC)."]}}